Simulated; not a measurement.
{"formula": "Y7FeI12", "space_group": "R-3", "property": "refractive index and optical absorption", "method": {"name": "r²SCAN+rVV10 by independent particles, moved to HSE06's gap, without excitons, local fields, phonons or spin–orbit coupling", "program": "dft", "known_error": "We have no test on magnets, and in our tests on 54 other crystals with direct gaps over 1.2 eV, it missed the refractive index measured below the gap by 3% on average."}, "notes": ["HSE06 can hold up moments and open a false gap in a compound that is really a metal, as many with one d electron or a mixed valence are.", "The onsets share the error of HSE06's gap. In our tests on 44 magnetic insulators of 3d metals, HSE06 missed the measured gap, mostly an edge of absorption, by 0.7 eV on average, and was usually too wide.", "Coordinates of k are in the reciprocal axes of the conventional cell.", "The remaining notes are on the crystal's structure and ground state.", "Without a U, the gap in r²SCAN+rVV10 of a compound with moments on an open d shell can be several times too narrow.", "r²SCAN+rVV10 can choose the wrong magnetic order, or give one to a crystal that really has none."], "caution": "Some of these results are doubtful; see the notes after them.", "values": {"refractive_index_at_long_wavelengths": 2.72, "electronic_permittivity": 7.42, "refractive_index_at_589_nm": 2.59, "birefringence_at_long_wavelengths": 0.26, "birefringence_at_589_nm": 0.21, "abbe_number": null, "onset_of_direct_absorption_at_1_per_μm_eV": 0.62, "onset_above_band_gap_eV": 0.18, "onset_of_direct_absorption_at_10_per_μm_eV": 2.35, "direct_absorption_at_589_nm_per_μm": 4.5, "efficiency_of_an_ideal_solar_cell_0.5_μm_thick_by_direct_absorption_percent": 10.3}, "structure": {"cell": {"a": 15.367, "c": 10.674}, "sites": [["Y", "3a", 0, 0, 0], ["Y", "18f", 0.0435, 0.1569, 0.363], ["Fe", "3b", 0, 0, 0.5], ["I", "18f", 0.0165, 0.5871, 0.161], ["I", "18f", 0.0509, 0.1814, 0.8384]], "relaxed_in": "r²SCAN+rVV10", "starting_structure": "a calculated one from the Materials Project"}, "ground_state": {"method": "r²SCAN+rVV10", "program": "dft", "energy_above_hull_meV_per_atom": 0, "magnetic_order": "ferrimagnetic", "kind_of_order_is_decided_in_this_method": false}, "notes_on_the_results": {"notes": ["Every transition is moved up by 0.33 eV, which makes the least direct gap 0.60 eV, as in HSE06. The band gap in HSE06 is 0.44 eV, and without a phonon or the flip of a spin nothing is absorbed between the two.", "The transition across r²SCAN+rVV10's least direct gap, at a point near k = (0.72, −0.11, 0.33), is forbidden or nearly so: its Kane energy 2|p|²/m is under 0.01 eV. The first transition at that point whose mean Kane energy is 1 eV or more lies 2.55 eV higher.", "The polarisations' onsets lie close together: their spread, from where one reaches 1 per μm to where all do, is 0.05 eV.", "Up to 8 eV, the mean ε₂, smoothed by 0.1 eV, has peaks of 3.3 at 0.8 eV and 5.7 at 4.1 eV.", "Light of 589 nm lies above the direct gap, so the index there is the real part of a complex one, which we haven't tested and which can change fast with the wavelength. The mean index doesn't rise from 656 nm to 486, where it is 2.65 and 2.60, so it has no Abbe number.", "Sunlight (AM1.5G) offers 66.8 mA/cm² above the band gap of 0.44 eV, of which a film 500 nm thick on a mirror, with no reflection at its front, absorbs 60.2 by direct transitions. With only the radiative loss of a perfect absorber with that gap, a film's efficiency would be 10.3%. That is as uncertain as the absorption near the edge.", "The shift exceeds the gap that it corrects, so the strength of the absorption near the edge is uncertain. Where that absorption is strong, the index is uncertain too, even at long wavelengths. In a magnet one shift for all transitions is crude, and those within an ion's own shell, which colour many such crystals, are missing. Its magnetic order, with its orbitals, has less symmetry than the given structure, and so adds to any difference between polarisations. Domains, or warmth, would average that part out. If p, d or f levels of I form a band edge, spin–orbit coupling mixes them, which can brighten a weak or forbidden transition, though not one that parity forbids.", "The order of its spins splits polarisations that the given structure makes alike, so the spread of the onsets is unsure, and the birefringence may owe something to that order.", "The remaining notes are on the crystal's structure and ground state.", "The magnetic order is undecided, since the lowest states are too close to rank with confidence.", "The gap depends on the order: in r²SCAN+rVV10 and on the same k-points, another state, with opposed spins and no net moment, has a gap that is 0.08 eV wider.", "A distortion to a lower symmetry strains the crystal by up to 0.4% and shifts atoms by up to 0.08 Å, which is averaged out in the structure that is given.", "The ground state's band edges weren't searched for again with spin–orbit coupling, so its gap with that may be too wide."]}, "run_times": {"this_property": ["HSE06 single point with band energies, 2 runs (20 atoms, 12 k-points, spin-polarised): 89 s (bands at 7 k-points) and 2.1 min (bands at 10 k-points) on 32 vCPUs (AMD EPYC).", "PBEsol+U single point, 6 runs (20 atoms, 8 k-points, spin-polarised): 33 to 55 s each on 4 vCPUs (AMD EPYC), summing to 4.4 min.", "PBEsol+U search for the lowest filling of the orbitals (20 atoms, 8 k-points, spin-polarised, light settings): 4.9 min on 4 vCPUs (AMD EPYC).", "HSE06 single point (20 atoms, 12 k-points, spin-polarised): 56 s on 32 vCPUs (AMD EPYC).", "r²SCAN+rVV10 single point with independent-particle optics (20 atoms, 4×4×4 k-mesh, 312 bands, k·p interpolation between the k-points, spin-polarised): 5.8 min on 16 vCPUs (AMD EPYC).", "r²SCAN+rVV10 single point with independent-particle optics (20 atoms, 4×4×4 k-mesh, 1 k-point for the optics, 68 empty bands, spin-polarised): 3.7 min on 16 vCPUs (AMD EPYC).", "Together these used 5.5 vCPU-hours."]}}